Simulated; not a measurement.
{"formula": "YScO3", "space_group": "P6_3cm", "property": "point defect", "of": {"defect": "Zr on Sc's site"}, "method": {"name": "r²SCAN supercell at one k-point, searched from several starting structures in PBEsol, corrected for its size, and set against HSE06's band edges", "program": "VASP 6.6.1, with our DFT code for the band edges and the permittivity, and pydefect 0.10.1 for the correction"}, "notes": ["Charges from +1 to −1 were calculated, in a supercell of 90 atoms whose images lie 10.7 Å apart. There, at one mean-value k-point, away from Γ, VASP relaxed ten defect structures with PBEsol, and then, with r²SCAN, the best at each charge that the defect held. A relaxation stops, often at its first step in the second functional, once it is predicted to gain under 4 meV more in the first or 8 meV in the second, and that gain is counted. One that runs out of steps may have up to 50 meV left. The size correction (after Kumagai and Oba) uses a static permittivity of 13.2 to 19.0 by axis.", "Where Zr has a partly filled d or f shell, its levels are less sure, since r²SCAN misplaces such a shell.", "The remaining notes are on the crystal's structure and ground state.", "The gap in r²SCAN is typically 20 to 30% too narrow, by our tests."], "caution": "Some of these results are doubtful; see the notes after them.", "values": {"host_band_gap_eV": 4.88, "stable_charges": [1, 0, -1], "transition_levels": [{"charges": "+1/0", "above_valence_band_eV": 4.04, "below_conduction_band_eV": 0.83}, {"charges": "0/-1", "above_valence_band_eV": 4.55, "below_conduction_band_eV": 0.33}], "formation_energy_with_fermi_level_at_valence_band_top_eV": {"+1": -3.75, "0": 0.29, "-1": 4.84}, "formation_energy_with_fermi_level_in_mid_gap_eV": -1.32, "growth_for_these_energies": {"favours_the_defect": "most", "chemical_potentials_from_elements_at_0_K_eV": {"Zr": -0.2, "Sc": -1.23}, "in_equilibrium_with": ["the phases into which the crystal would decompose, in its place", "solid Sc₂O₃ from the Materials Project", "solid Y₃ScO₆ (structure by analogy)", "solid ZrO (structure by analogy)", "solid Y₄Zr₃O₁₂ from the Materials Project"]}, "unpaired_electrons": {"+1": 0, "0": 1, "-1": 0}, "capture_of_a_carrier": {"charge_before": 0, "captures": "hole", "zero_phonon_line_eV": 4.04, "relaxation_energy_eV": 1.13, "mean_phonon_energy_meV": 60, "huang_rhys_factor": 18.8, "classical_barrier_to_nonradiative_capture_eV": 1.89, "emission_peak_if_radiative_eV": 2.92, "emission_width_at_300_K_eV": 0.68}}, "structure": {"cell": {"a": 6.168, "c": 12.178}, "sites": [["Y", "2a", 0, 0, 0], ["Y", "4b", "1/3", "2/3", 0.0382], ["Sc", "6c", 0.3337, 0, 0.2726], ["O", "2a", 0, 0, 0.2979], ["O", "4b", "1/3", "2/3", 0.2532], ["O", "6c", 0.3081, 0, 0.105], ["O", "6c", 0.3588, 0, 0.4392]], "relaxed_in": "r²SCAN", "starting_structure": "a calculated one from the Materials Project"}, "ground_state": {"method": "r²SCAN", "program": "our DFT code", "energy_above_hull_meV_per_atom": 24, "magnetic_order": "none"}, "notes_on_the_results": {"notes": ["Aligned by the mean electrostatic potential, HSE06's valence-band top lies 0.72 eV below r²SCAN's, and its conduction-band bottom 0.50 eV above r²SCAN's, whose gap is 3.66 eV with the supercell's settings. Unless it is said below, a deep level stays put while those edges move, so its depth changes by that edge's shift.", "At a charge of +1, it has 5 O at 2.04 Å, where Sc had 5 O at 2.03 to 2.08 Å. At a charge of 0, with one unpaired electron and 70% of the atoms' spin on one Zr and two Sc, it has 5 O at 2.04 to 2.13 Å, where Sc had 5 O at 2.03 to 2.08 Å. At a charge of −1, it has 5 O at 2.05 to 2.23 Å, where Sc had 5 O at 2.03 to 2.08 Å.", "These energies put the crystal 24 meV per atom above its competing phases of other formulas, which is within the functional's error, so it is taken as level with them, which narrows the chemical potentials' range or fixes them.", "At a charge of 0 the defect can capture a hole from the valence-band top, which frees 4.04 eV. The atoms then move, by 2.1 amu^½ Å in mass-weighted distance, and give 1.13 eV to phonons, so the emission peaks at 2.92 eV. Of that relaxation, 0.32 eV is the correction for the cell's size, mostly for the ions' polarisation beyond it. The motion and its forces are only those within the cell. By the forces that set off that motion, the phonons' mean energy is 60 meV, and so the Huang–Rhys factor is 19. That makes the band 0.61 eV wide at half its height in the cold, and 0.68 eV at 300 K. The two states' parabolas cross 1.9 eV up, which is the classical barrier to capture without light. Any error in HSE06's gap passes into these energies. Stiff modes rule the phonons' mean energy, so the Huang–Rhys factor is a lower bound. This isn't the light of a transition within Zr's own d or f shells, which wasn't calculated. The hole is taken from its band's edge, though by this method it first traps itself in this crystal, by 0.38 eV, which would lower the zero-phonon line by as much. In our tests in GaN, this method's emission peaks were 0.15 to 0.9 eV too low.", "O₂ is taken as no richer than at 1000 K and 1 bar, and all else is at 0 K. With the Fermi level less than 3.75 eV above the valence-band top, or less than 0.04 eV below the conduction-band bottom, its energy is below zero, so it would form until it had pushed the Fermi level back.", "The level (0/−1) lies inside r²SCAN's own conduction band, and would leave the gap if it moved with that edge to HSE06's. By this method, the last electron at a charge of −1 is bound hardly more deeply, if at all, than one that traps itself in the perfect crystal, which gains perhaps 0.29 eV with its self-interaction avoided. So it may belong or pass to the host, and that charge may not be stable. Each charge's spin was chosen at a k-point that splits degenerate levels, and in PBEsol unless another came close there, so a higher one may be the true one. Only the nearest neighbours are listed, so longer bonds may be left out. HSE06 often makes so wide a gap too narrow, by a few tenths of an eV or, in the widest, by over 2 eV, so levels may lie further from one edge or both than is given, and one just inside the true gap may be missed. The edges' error also passes into the formation energies of charged states, and of those with a shallow or localised carrier.", "The remaining notes are on the crystal's structure and ground state.", "Another structure of this formula, one from the Materials Project in space group Pnma, lies 9 meV per atom below the crystal."], "on_the_method": {"known_error": "Twenty donors' levels were 0.15 eV from measured ones on average, but the seven deeper than 0.1 eV were 0.4 off and the worst 1.4; formation energies were 0.5 eV off for Schottky and Frenkel pairs, nearly all in halides, and a like calculation of neutral oxygen vacancies was 0.8 eV off."}}, "run_times": {"this_property": ["Our DFT code, r²SCAN single point (30 atoms, 32 k-points): 16 s on 4 vCPUs (AMD EPYC).", "Our DFT code, HSE06 single point with band energies (30 atoms, 18 k-points, bands at 1 k-point): 80 s on 16 vCPUs (AMD EPYC).", "Our DFT code, r²SCAN single point with band energies (30 atoms, 75 k-points, bands at 4 k-points): 20 s on 4 vCPUs (AMD EPYC).", "Our DFT code, r²SCAN DFPT Γ-point phonons, permittivity and Born charges with their ground state (30 atoms, 32 k-points, further k-points of its own for the field's response): 98 s on 16 vCPUs (AMD EPYC).", "pydefect, finite-size charge corrections, 12 runs: 2 to 3 s each on 4 vCPUs (AMD EPYC), summing to 29 s.", "Its runs, timed or not, include those on the perfect crystal, and any on an element, but not those behind its hull of competing phases."]}}